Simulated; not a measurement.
{"property": "capture of carriers at a defect's level", "host": "β-Ga₂O₃", "formula": "Ga2O3", "space_group": "C2/m", "defect": "S on a site of O", "symbol": "S_O", "level": "(+3/+2)", "lies_on": "site 1 of O's 3 kinds (3 Ga at a mean 1.91 Å in the crystal)", "series": ["Capture at the levels of S_O in β-Ga₂O₃", "Capture at the (+3/+2) level of S_O in β-Ga₂O₃, alone and with a neighbouring defect", "Capture at the (+3/+2) level of defects on a site of O in β-Ga₂O₃", "Capture at the (+3/+2) level of S on an anion's site, in several hosts"], "method": "Every value is calculated by DFT, and not measured, in our plane-wave PAW DFT code. Each is under its method's name: the screened hybrid HSE06; DD-r²SCAN, which is r²SCAN with a share of 1/ε∞ = 0.265 of unscreened exact exchange; the middle-range hybrid HISS; or plain r²SCAN, whose gap is too narrow. The cell has 170 sites, on r²SCAN's lattice, with one mean-value k-point and smooth cutoffs centred on 510 eV (HSE06 and HISS) and 540 eV (DD-r²SCAN and r²SCAN). Each charge's start came from a search of many sites, shapes and spins in r²SCAN and HSE06, on an earlier build. HSE06 relaxed those starts. To find two states that a downhill path joins, one charge's structure is then given the other charge and relaxed. Each method relaxed both states at those spins, and followed each along the line through the minima, with closed shells kept unpolarised. Lower electronic states were searched for at both minima's structures, and not at the other points. The points take a looser SCF tolerance than the default, which moved a test's energy by under 0.2 meV. Where the carrier leaves its orbital on the defect, the difference of the two curves is extended as a straight line. Levels have Kumagai and Oba's correction (Phys. Rev. B 89, 195205), and count from that method's own band edges. The ions beyond the cell are added, as a second vibration that a point charge displaces, to the relaxation energies, Huang–Rhys factors, light, barriers and cross-sections. Cross-sections follow Alkauskas, Yan and Van de Walle (Phys. Rev. B 90, 075202), on each method's anharmonic curves. All take HSE06's electron–phonon coupling with the bands within 26 meV of the edge, uncorrected for the cell's charge, and a point charge's Sommerfeld factor at HSE06's harmonic mean mass. That analysis is by our own code. There is no spin–orbit coupling, dispersion term, vibrational entropy or narrowing of the gap by vibrations.", "lab_check": {"result": "This kind missed most of the marks that were set before it was compared with measurements. Only its levels passed. The figures are HSE06's, mostly for Si, Ge and GaN, and no gate oxide or silicon nitride was checked.", "levels": "Passed in HSE06 and DD-r²SCAN, and missed in the other two. 55 of 57 were found, and missed by 0.13 eV on average (10% of the gap), and by up to 0.67. DD-r²SCAN's missed by 0.13, HISS's by 0.18 and r²SCAN's by 0.28. Differences within a host missed by 0.14 eV, which is 90% of their mean size, though those over 0.2 eV had the right sign in 93% of pairs. The only three in oxides (Ga₂O₃ and ZnO) were all about 0.4 eV too shallow (34 to 71% of their depth). HSE06's gaps of GaN and AlN are 8% too narrow, and the other hybrids' 5 to 16% too wide. Oxides' gaps may be further off.", "relaxation_energies": "Missed. 20 were too large by 0.17 eV on average (53% of the measured mean), as an offset and not a factor, and the other hybrids' were larger still. In GaN about 0.07 eV of that comes from how the measured ones are defined. Changes within a host were good to 28%, and those over 0.1 eV had the right sign in 96% of pairs. Ten phonon energies were 37% too low, largely as they leave out the ions beyond the cell.", "light": "Missed. All 16 energies were too low, by 0.45 eV on average (17%; DD-r²SCAN's missed by 12% and HISS's by 11%) and by up to 1.3 in ZnO, though changes over 0.2 eV within a host all had the right sign. Ten widths in GaN were within 11% on average, but their order was unreliable.", "cross_sections": "Missed badly. 30 of 44 got a value. The 16 that release under three times their relaxation energy were off by a median factor of 10, and by up to 10⁵. The other 14 were off by a median factor of about 6,000, and by up to 10¹⁰ or more, nearly all too low, as were all 7 at attractive centres.", "barriers": "Missed. The cross-sections' own had a value for only 11, which missed by 0.02 eV on average, or as much as their size. Of the 16 classical barriers on the curves, 8 were under 0.1 eV, and the rest were 0.12 to 2.3 eV. So a high barrier or a small cross-section here doesn't show that the real capture is slow."}, "known_error": "A random sample, of 69 levels of 25 defects, was repeated in HSE06 in a cell about twice as large, at one k-point. In gaps over 2 eV the levels moved by 0.3% of the gap on average, the relaxation energies by 1.5% of their mean and the barriers by 5% of theirs. In narrower gaps those were 1.3%, 7% and 27%, the last mostly in a few cases. Cross-sections typically moved under twofold, but at worst by over 10⁵ (in Ge). By the later, fuller set of those repeats, about one in nine distances between the minima, and one in seven Huang–Rhys factors, moved by 10% or more. Searching 26 crossings in all coordinates changed their barriers by about 20% of their mean, and lowered 5 by over 0.1 eV. In a small cell, VASP's HSE06 repeated 172 sums of the two relaxation energies to 0.3% of their mean in the wider gaps, and to 0.5% in the narrower. In one more it ended in another electronic state, and was 55% higher. A barrier that rests on an extended curve is rough. Searching 61 defects again, with three times the random moves, found a lower state at 7 of their 183 stable charges (4%).", "definitions": "Q is the mass-weighted distance along the straight line from the higher charge's minimum (x = 0) to the lower's (x = 1). A charge's relaxation energy is its energy at the other's structure above its own minimum. Its phonon energy is from the cell's curvature along Q about that minimum, and its Huang–Rhys factor counts the phonons in its relaxation. A barrier on the curves is the least classical energy at which the two states meet, with the carrier at its band's edge. Tunnelling or a crossing off the line can make a real activation energy far lower, and a repulsive centre's field adds to it. Marcus's is (released − λ)²/4λ, for the mean relaxation energy λ, where the two are within twofold. A capture is inverted if it releases more than the final charge's relaxation energy. Light's energies are vertical ones, between the level and that band's edge. They're given where they lie in the gap and both charges keep the carrier on the defect, and don't show that it glows. A width is at half height, for a Gaussian. It takes one vibration along the line for all those in the cell, and so is narrower than they would give wherever soft and stiff ones both take part. A cross-section is for direct capture by many phonons alone, into one final structure, and is the coefficient over √(3kT/m), with the density-of-states mass. It leaves out capture through excited or hydrogen-like states, other vibrations, Auger capture and light, so a real one can be far larger. The carrier is taken to be in its band, though many oxides trap holes by themselves. A host's atom between the sites, with an empty site beside it, has sometimes just swung aside by about 1 Å, with its bonds whole. A small v is a vacancy.", "notes_with_values_in_HSE06_unless_they_name_another_method": ["In this host HSE06 traps a hole with no defect, about 0.24 eV from its band's edge. So a defect binds one only by as much as its level is deeper than that.", "Some of these results are doubtful; see the notes after them."], "band_gap_eV": {"HSE06": 4.21, "DD-r²SCAN": 5.54, "HISS": 5.39, "r²SCAN": 3.02}, "level_above_valence_band_eV": {"HSE06": 0.55, "DD-r²SCAN": 1.21, "HISS": 1.09, "r²SCAN": -0.19}, "distance_between_the_minima_u½Å": {"HSE06": 2.97, "DD-r²SCAN": 3.04, "HISS": 3.07, "r²SCAN": 2.69}, "longest_move_of_an_atom_Å": {"HSE06": 0.18, "DD-r²SCAN": 0.18, "HISS": 0.18, "r²SCAN": 0.15}, "part_of_each_relaxation_energy_from_ions_beyond_the_cell_eV": 0.3, "states": [{"charge": 3, "net_spin_μB": 1, "structure_in_HSE06": "One S lies 0.83 Å from a 3-fold site of O, with 1 O at 1.57 Å and 2 Ga at 2.36 to 2.52 Å. Of the host's other atoms, these have drawn apart: O–Ga from 1.94 to 2.90 Å.", "relaxation_is_a_rough_one_from_an_extended_curve_in": "r²SCAN", "relaxation_energy_eV": {"HSE06": 1.06, "DD-r²SCAN": 1.17, "HISS": 1.23, "r²SCAN": 0.89}, "phonon_energy_meV": {"HSE06": 28, "DD-r²SCAN": 29, "HISS": 29, "r²SCAN": 27}, "Huang_Rhys_factor": {"HSE06": 31.0, "DD-r²SCAN": 34.0, "HISS": 36.0, "r²SCAN": 26.0}}, {"charge": 2, "net_spin_μB": 0, "structure_in_HSE06": "One S lies 0.68 Å from a 3-fold site of O, with 1 O at 1.67 Å and 3 Ga at 2.25 to 2.70 Å. Of the host's other atoms, these have drawn apart: O–Ga from 1.94 to 2.93 Å.", "relaxation_energy_eV": {"HSE06": 1.21, "DD-r²SCAN": 1.29, "HISS": 1.32, "r²SCAN": 1.06}, "phonon_energy_meV": {"HSE06": 30, "DD-r²SCAN": 30, "HISS": 31, "r²SCAN": 30}, "Huang_Rhys_factor": {"HSE06": 34.0, "DD-r²SCAN": 36.0, "HISS": 37.0, "r²SCAN": 29.0}}], "electron_capture": {"reaction": "S_O(+3) + e⁻ → S_O(+2)", "centre": "attractive", "energy_released_eV": {"HSE06": 3.66, "DD-r²SCAN": 4.33, "HISS": 4.3, "r²SCAN": 3.21}, "barrier_rests_on_an_extended_curve_in": "r²SCAN", "Marcus's_barrier_eV": {"HSE06": 1.41, "DD-r²SCAN": 1.96, "HISS": 1.8, "r²SCAN": 1.28}, "emitted_light_eV": {"HSE06": 2.45, "DD-r²SCAN": 3.04, "HISS": 2.98, "r²SCAN": 2.15}, "its_width_at_0_K_eV": {"HSE06": 0.53, "DD-r²SCAN": 0.55, "HISS": 0.55, "r²SCAN": 0.52}, "absorbed_light_that_frees_the_carrier_eV": {"DD-r²SCAN": 5.5}, "doubts_on_the_cross_section": "In HSE06 the capture releases over three times its relaxation energy, where one vibration gives far too little, and other routes usually take over. The coupling along the line is very weak, as it is where symmetry forbids it, so other vibrations, or a band just past the edge, may carry the capture. An attractive centre often captures much faster through its hydrogen-like states.", "direct_multiphonon_cross_section_at_300_K_cm²": {"HSE06": "under 1e-24", "DD-r²SCAN": "under 1e-24", "HISS": "under 1e-24", "r²SCAN": "under 1e-24"}, "in_HSE06": {"coupling_eV_per_u½Å": 0.0014, "coupling_taken_at": "S_O(+2)", "Sommerfeld_factor_at_300_K": 23.0}}, "hole_capture": {"reaction": "S_O(+2) + h⁺ → S_O(+3)", "centre": "repulsive", "energy_released_eV": {"HSE06": 0.55, "DD-r²SCAN": 1.21, "HISS": 1.09, "r²SCAN": -0.19}, "barrier_on_the_curves_eV": {"HSE06": 0.07, "DD-r²SCAN": 0.0, "HISS": 0.0}, "Marcus's_barrier_eV": {"HSE06": 0.08, "DD-r²SCAN": 0.0, "HISS": 0.01, "r²SCAN": 0.35}, "absorbed_light_that_frees_the_carrier_eV": {"HSE06": 1.76, "DD-r²SCAN": 2.5, "HISS": 2.41, "r²SCAN": 0.87}, "doubts_on_the_cross_section": "A point charge overstates the repulsion of so heavy or weakly screened a carrier.", "direct_multiphonon_cross_section_at_300_K_cm²": {"HSE06": "under 1e-24", "DD-r²SCAN": 4.9e-24, "HISS": 3.9e-24, "r²SCAN": "under 1e-24"}, "in_HSE06": {"coupling_eV_per_u½Å": 0.0065, "coupling_taken_at": "S_O(+3)", "Sommerfeld_factor_at_300_K": 2.8e-09}}, "agreement_between_methods": {"the_level_lies": {"in the gap's lower half": "HSE06, DD-r²SCAN and HISS", "outside the gap": "r²SCAN"}, "the_lower_barrier_on_the_curves_is": {"the hole's": "HSE06, DD-r²SCAN, HISS and r²SCAN"}, "the_electron's_capture_is": {"inverted": "HSE06, DD-r²SCAN, HISS and r²SCAN"}, "the_hole's_capture_is": {"not inverted": "HSE06, HISS and r²SCAN", "inverted": "DD-r²SCAN"}, "range_of_λ_among_the_hybrids_as_percent_of_its_mean": 12}, "atoms_in_HSE06": {"orbital_that_takes_the_carrier": "By Löwdin's projections at x = 0.5 and one k-point, which can make like atoms differ, it has 52% on S1 (mostly p), 15% on O1 (mostly p), 7% on O2 (mostly p) and 5% on O3 (mostly p), and 1% on the half of the atoms that is furthest from the defect.", "bonds_and_near_distances_that_change_most_Å_from_+3_to_+2": ["Ga3–S1 2.926 → 2.701", "Ga2–S1 2.516 → 2.361", "Ga4–O1 2.352 → 2.207", "Ga1–S1 2.357 → 2.250", "O1–S1 1.571 → 1.667", "O4–Ga5 2.150 → 2.063"], "columns": "atom | place at x = 0, in Å from the defect's middle | move to x = 1, in Å | moments at x = 0 and 1, in μB | Bader charges likewise", "nearest_atoms": ["S1 | 0.00 0.00 0.00 | 0.07 -0.09 -0.12 | 0.54 0.00 | 0.54 0.00", "O1 | -1.33 0.75 0.35 | 0.01 -0.07 0.01 | 0.17 0.00 | -1.26 -1.24", "Ga1 | 1.27 -0.32 1.96 | -0.03 0.03 -0.18 | 0.01 0.00 | 1.90 1.88", "Ga2 | 1.05 1.34 -1.85 | -0.04 0.01 0.11 | 0.02 0.00 | 1.99 1.97", "O2 | -1.78 -1.86 0.82 | -0.07 -0.07 -0.01 | 0.07 0.00 | -1.30 -1.33", "O3 | 0.63 2.70 -0.49 | -0.01 0.09 0.02 | 0.05 0.00 | -1.31 -1.33", "Ga3 | 1.03 -2.03 -1.84 | -0.06 0.02 0.04 | 0.01 0.00 | 2.00 2.00", "Ga4 | -2.22 -0.48 2.15 | 0.06 0.01 -0.10 | 0.00 0.00 | 2.04 2.05", "Ga5 | -0.79 -3.41 -3.72 | -0.01 0.01 -0.01 | 0.00 0.00 | 2.05 2.05"]}, "curves_in_HSE06": {"columns": "x | Q in u½Å | the cell's energy in eV above its own minimum, of S_O(+3) | of S_O(+2). Brackets mark a point that the curve leaves out, as one charge's electrons are changing their state there or before it, and a dash one that wasn't obtained.", "points": ["-1.78 | -5.28 | 2.596 | (6.317)", "-1.31 | -3.88 | 1.399 | 4.583", "-0.86 | -2.55 | 0.602 | 3.047", "-0.42 | -1.24 | 0.143 | 1.811", "0.00 | 0.00 | 0.000 | 0.914", "0.25 | 0.74 | 0.050 | 0.519", "0.50 | 1.48 | 0.198 | 0.233", "0.75 | 2.22 | 0.438 | 0.059", "1.00 | 2.97 | 0.762 | 0.000", "1.39 | 4.11 | (1.289) | 0.144", "1.79 | 5.30 | – | 0.605", "2.19 | 6.51 | – | 1.405", "2.62 | 7.76 | – | 2.605"]}, "host_crystal": {"primitive_cell_Å": ["0.0000 3.0398 0.0000", "-1.3888 0.0000 5.6410", "6.1283 -1.5199 0.0022"], "supercell_matrix": [[-2, -2, -1], [-4, 1, 0], [1, -1, -2]], "nearest_image_Å": 12.6, "means_over_directions_in_r²SCAN": {"optical_permittivity": 3.78, "static_permittivity": 11.0, "mean_longitudinal_optical_phonon_meV": 80}, "masses_of_one_band_and_valley_in_HSE06": {"electron": {"density_of_states": 0.27, "harmonic_mean": 0.27}, "hole": {"density_of_states": 3.7, "harmonic_mean": 3.6}}}, "notes_on_the_results": {"notes_with_values_in_HSE06_unless_they_name_another_method": ["S_O(+3) is never the lowest charge (a negative U), by at least 0.65 eV: +4 and +2 are equal at 1.20 eV from the valence band's edge.", "In r²SCAN the level lies outside the gap, so one of the two charges would give up its carrier to a band."]}, "run_times": ["HSE06 relaxation and search for lower electronic states in our DFT code, 3 runs (170 atoms): 21 to 25 s each on one H100.", "HSE06 in our DFT code: both charges' relaxations, the points of both curves, and the searches for lower electronic states (170 atoms): 173 s on one H100.", "HSE06 relaxation of the perfect supercell, and band edges in the primitive cell, in our DFT code (170 atoms): 19 s on one H200.", "HSE06 electron–phonon couplings with the band edges in our DFT code (170 atoms): 176 s on one H100.", "DD-r²SCAN in our DFT code: both charges' relaxations, the points of both curves, and the searches for lower electronic states (170 atoms): 247 s on one H100.", "DD-r²SCAN relaxation of the perfect supercell, and band edges in the primitive cell, in our DFT code (170 atoms): 17 s on one H200.", "HISS in our DFT code: both charges' relaxations, the points of both curves, and the searches for lower electronic states (170 atoms): 244 s on one H100.", "HISS relaxation of the perfect supercell, and band edges in the primitive cell, in our DFT code (170 atoms): 51 s on one H200.", "r²SCAN in our DFT code: both charges' relaxations, the points of both curves, and the searches for lower electronic states (170 atoms): 891 s on 32 vCPUs (AMD EPYC 9755).", "r²SCAN relaxation of the perfect supercell, and band edges in the primitive cell, in our DFT code (170 atoms): 20 s on 32 vCPUs (AMD EPYC)."]}